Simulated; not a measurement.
{"material": "amorphous Al₅₈B₂₃Si₁₉ oxide", "nominal_atomic_percent": {"Al": 22.35, "B": 8.86, "O": 61.46, "Si": 7.32}, "how_its_cells_were_made": "The learned potential PET-MAD-S 1.6 cooled 6 melts of about 101 atoms (starting temperature 3600 to 4000 K) at 100 to 110 K/ps, with its pressure corrected to DFT's, to 45% of their starting temperature, and then to 300 K in a few ps. VASP, in r²SCAN+rVV10 without spin, then relaxed each glass's atoms and volume at 0 K. Springs kept the hot anions from pairing. So fast a quench leaves more disorder than a real glass has, and the composition may really crystallise or unmix.", "cell": "Number 2 of 6. One cell's values scatter about the glass's.", "atoms_in_the_cell": {"Al": 23, "B": 9, "O": 64, "Si": 8}, "structure": {"method": "A learned potential's quench, last relaxed in r²SCAN+rVV10 by our DFT code.", "cubic_cell_side_angstrom": 10.967, "positions_angstrom": {"Al": [[4.93, 7.72, 0.04], [6.5, 7.56, 4.92], [2.45, 0.14, 2.49], [6.5, 6.43, 2.45], [0.13, 0.91, 0.15], [6.36, 4.59, 6.53], [3.88, 6.24, 3.1], [10.94, 2.3, 8.76], [9.45, 4.97, 2.64], [4.09, 5.67, 7.81], [8.13, 2.29, 6.68], [10.73, 4.26, 10.74], [7.41, 8.89, 1.99], [10.76, 10.74, 2.7], [6.29, 10.44, 6.52], [2.27, 8.59, 7.74], [10.29, 7.36, 3.87], [1.99, 8.64, 4.32], [4.16, 10.76, 0.04], [7.7, 3.86, 0.95], [8.92, 6.21, 5.76], [1.45, 7.26, 10.47], [9.13, 0.05, 7.74]], "B": [[1.23, 3.27, 6.43], [8.78, 9.06, 5.89], [1.91, 0.05, 9.19], [4.28, 4.44, 1.1], [7.96, 10.06, 9.81], [5.78, 9.47, 9.03], [2.55, 4.89, 10.26], [3.99, 8.13, 6.26], [3.11, 8.49, 1.62]], "O": [[3.06, 4.97, 3.85], [10.41, 0.95, 3.85], [9.55, 1.74, 7.84], [9.18, 10.27, 9.3], [10.18, 6.63, 2.14], [7.1, 9.15, 9.19], [2.83, 0.38, 10.13], [7.56, 5.05, 2.3], [9.67, 0.38, 1.11], [5.13, 0.9, 0.92], [3.38, 9.83, 1.51], [9.53, 5.73, 4.25], [4.96, 3.45, 1.68], [9.59, 9.93, 6.47], [3.06, 7.87, 2.86], [10.08, 4.11, 9.09], [3.35, 1.54, 2.66], [2.14, 4.32, 6.26], [5.99, 7.9, 1.4], [3.83, 7.43, 7.46], [7.49, 10.57, 2.32], [5.28, 0.45, 5.52], [0.21, 2.59, 10.61], [3.01, 5.22, 9.07], [9.79, 5.83, 7.16], [8.91, 2.61, 5.2], [7.37, 9.1, 5.83], [7.46, 7.75, 3.37], [10.24, 9.01, 2.75], [0.6, 0.55, 9.4], [3.94, 2.74, 5.09], [8.61, 8.37, 0.8], [5.51, 6.69, 9.82], [0.37, 8.22, 0.41], [6.37, 2.89, 5.92], [10.23, 3.47, 3.06], [2.74, 8.7, 5.95], [6.6, 4.37, 10.67], [3.1, 7.73, 0.44], [5.04, 8.33, 5.52], [3.25, 4.2, 0.24], [9.3, 7.91, 5.33], [7.96, 3.95, 7.42], [7.15, 6.11, 5.87], [4.93, 9.35, 10.19], [0.56, 2.82, 5.34], [9.39, 4.5, 0.8], [7.41, 10.87, 10.76], [5.71, 4.94, 8.18], [0.92, 7.38, 4.45], [5.42, 6.48, 3.84], [5.83, 1.89, 3.44], [7.71, 2.16, 1.2], [1.06, 0.3, 1.48], [7.52, 0.62, 7.12], [1.59, 10.16, 3.66], [4.53, 5.06, 6.14], [4.59, 5.75, 1.51], [1.24, 5.4, 10.68], [8.03, 5.89, 9.12], [2.16, 10.23, 8.13], [1.48, 7.61, 8.84], [1.19, 2.77, 7.68], [5.29, 9.89, 7.88]], "Si": [[8.02, 0.6, 1.15], [6.51, 5.47, 9.53], [10.06, 8.06, 1.36], [3.38, 4.24, 5.24], [4.84, 1.89, 2.15], [10.26, 2.47, 4.34], [9.01, 4.95, 8.22], [5.36, 1.95, 4.99]]}}, "density": {"method": "The volume that VASP's r²SCAN+rVV10 gave after the learned potential's quench.", "known_error": "It was 4% from the measured density (root mean square) in 45 oxide glasses and dense films.", "g_per_cm3": 2.48}, "thermal_conductivity": {"method": "Calculated by the harmonic theory of Allen and Feldman, in r²SCAN+rVV10 without spin, by our plane-wave PAW DFT code. That relaxed the cell's atoms again at its volume, to 0.003 eV/Å, and found its force constants by perturbation theory, at 500 eV and Γ. They were interpolated to 4×4×4 wavevectors, with the long-ranged forces of the Born charges. A mode's diffusivity sums its couplings to the others by the heat flux, and we gave that sum's delta function a Gaussian's standard deviation of 1.5 meV, which is four spacings of the lower half of the modes. The modes have Bose–Einstein statistics, and the structure is frozen at every temperature. Anharmonicity, the long free paths of sound waves, any electrons' heat and a film's interfaces are left out.", "known_error": "It usually reads low, and it failed its check on films. For about 55 bulk oxide glasses at room temperature, it gave a median 0.8 of the measured value, and 0.65 to 1.1 for eight in ten. About a quarter of those were measured as diffusivities, which we multiplied by our own heat capacities. For 19 oxide and nitride films the median was 0.8 too, but that range was 0.5 to 1.6, and it predicted the changes between one laboratory's films no better than assuming none. In–Zn and In–Ga–Zn oxides read 0.45 to 0.75, and no oxide of Hf or Zr could be checked. Other temperatures are nearly unchecked, and the cold values can be much lower still, as Si₃N₄'s was at 100 K.", "at_300_k_w_per_m_k": 0.916, "along_x_y_and_z_at_300_k_w_per_m_k": [0.817, 0.963, 0.97], "by_temperature_w_per_m_k": {"100 K": 0.421, "150 K": 0.606, "200 K": 0.742, "250 K": 0.842, "300 K": 0.916, "400 K": 1.02, "500 K": 1.07, "600 K": 1.11}}, "dielectric_response": {"method": "Perturbation theory in r²SCAN+rVV10 by our DFT code, on a shifted 2×2×2 mesh, with the ions' part from the harmonic modes at Γ. One soft mode can dominate that part in a cell.", "known_error": "These weren't themselves checked against measurements. In 356 oxide cells both constants were a median 2% above those of a method in VASP, whose static constant erred by about 25% against measured oxides. That one was 1.6 to 1.8 times too high for five of nine films with much La or Zr, and only 0.4 to 0.6 of the four highest measured constants, those of Nb₂O₅, SrTa₂O₆, LaLuO₃ and a bismuth borate.", "electronic_dielectric_constant": 2.4, "static_dielectric_constant": 6.25, "mean_born_charges_e": {"Al": 2.7, "B": 2.18, "O": -1.67, "Si": 3.13}}, "run_times": ["r²SCAN+rVV10 relaxation, perturbation theory with a field and Allen–Feldman sums in our DFT code (104 atoms): 388 s on 16 vCPUs (AMD EPYC)."]}